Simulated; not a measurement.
{"material": "amorphous GeO₂", "defect": "Al in place of Ge", "method": "These results are calculated by density functional theory, in the hybrid HSE06 unless a key names another functional. The film is modelled by 6 periodic cells, with no surface, which were chosen from 11 for a low energy and a wide gap. First the learned potential PET-MAD-S 1.6 quenched them from the melt at about 60 K/ps, with springs to keep hot anions from pairing. r²SCAN then aged each by keeping whichever of over 100 local disturbances lowered it, and r²SCAN+rVV10 relaxed it to zero stress. Plain r²SCAN then relaxed its atoms once more. Each site is a random Ge atom of a cell. The film only relaxes about the defect, and isn't melted or annealed with it, so an impurity that was there during growth may be bonded otherwise. Our plane-wave PAW DFT code relaxed each charge at fixed volume and spin, first in r²SCAN (500 eV) from distorted starts and from the neighbouring charges' structures, and then in HSE06 (450 eV) from the best of those, at the k-point (¼, ¼, ¼), with Γ too for the band edges. Spin–orbit coupling and zero-point motion are left out. Charged cells have Kumagai and Oba's correction, and vertical levels that of Gake et al., both in our own code, with the film's dielectric constants from perturbation theory in r²SCAN, at Γ in one to three of its cells.", "known_error": "In our tests, mostly on vacancies, H and main-group guests in oxides and nitrides, a site's thermodynamic level in HSE06 moved by 0.05 eV in VASP at the same structures (root mean square), by 0.2 in a cell four times as large, and by 0.2 with 60% more starts, which moved a mean of six sites by 0.1. Most hardly moved, and a few by 1 eV or more. Those starts moved HSE06's vertical levels by 0.4 eV, and formation energies in both HSE06 and r²SCAN by 0.2, apart from two sites in Si₃N₄. Where we compared them, HSE06's gaps of such cells lay from about 1.5 eV under measured ones (SiO₂ and AlN) to about 1 over (Nb₂O₅), so whether a level near an edge is in a real film's gap isn't settled.", "check_against_measurements": "In HSE06, eleven vertical levels in amorphous oxides were 0.9 eV from measured absorption, photoemission and detrapping energies (root mean square), which misses our bar of 0.6, though an absorption also has the attraction that these leave out. The error in a change was 1.2 eV, against 2.1 for predicting none. HSE06's thermodynamic levels in two silicate glasses failed against redox potentials in melts: under 80% of pairs were in order, and changes were worse than predicting none. A melt compensates each charge and these cells don't, and the errors follow the defect's charge, by about 1 eV for each unit.", "definitions": "A level is the Fermi level at which two relaxed charges are equal in energy, whatever barrier lies between them. A vertical level keeps the atoms of its first charge, and has no attraction between electron and hole. Each method's edges are its own highest filled and lowest empty levels of the same cell with nothing added. They can be tail states, and they and the film's own traps can lie on the miscoordinated atoms that a fast quench leaves. U is the level at which a charge gains an electron less that at which it loses one. It is given only at sites where every carrier is on or beside the defect, and the spin on the Al changes in both steps with no bond between anions made or broken, so its mean needn't be the difference of the mean levels. A carrier counts as spread if under about half of it lies in a sphere of 15 atoms' volume. So small a cell can't hold a shallow, hydrogen-like state. A state with no unpaired electron is spin-restricted. Each method has its own state of each charge, which is the lowest that it found, except that one with a spread carrier has to be 0.7 eV lower to count, and one with a carrier trapped elsewhere 0.5 eV. Charges that weren't tried can be lower, as the film itself can trap further carriers. A bond is any contact within 0.45 Å of the covalent radii's sum that no third atom bridges at over 80°. Formation energies have the Fermi level at the method's own valence edge, and exchange atoms with fcc Al and Ge. They leave out what the glass itself gained, where undoing the defect shows a gain. If the Al held all the change, its formal valence would be the charge plus 4. An atom's spin or share is that in its Voronoi cell.", "charges_tried": ["0", "−1"], "site": "5 of 6", "place_angstrom": [3.3, 0.14, 9.24], "bonds_of_the_Ge_that_was_there_in_r2scan": "O at 1.73, O at 1.74, O at 1.74, O at 1.76 Å", "the_host_cells_atoms_by_number_of_bonds_in_r2scan": {"Ge": {"4": 36}, "O": {"2": 72}}, "structure_before_relaxing_made_from_the_r2scan_host": {"lattice_angstrom": [[12.326, -0.205, -0.277], [-0.206, 11.805, -0.128], [-0.279, -0.127, 11.4]], "positions_angstrom": {"Ge1": [4.34, 6.1, 3.84], "Ge2": [2.19, 4.35, 8.9], "Ge3": [5.08, 2.06, 2.57], "Ge4": [4.16, 5.97, 7.0], "Ge5": [8.89, 7.92, 3.61], "Ge6": [11.45, 9.47, 8.55], "Ge7": [5.05, 1.23, 6.77], "Ge8": [4.36, 2.43, 10.8], "Ge9": [7.1, 5.72, 4.65], "Ge10": [1.97, 9.57, 7.82], "Ge11": [6.59, 3.94, 7.17], "Ge12": [1.63, 4.59, 3.51], "Ge13": [11.07, 9.94, 3.8], "Ge14": [8.91, 7.89, 9.43], "Ge15": [0.25, 2.47, 1.56], "Ge16": [8.96, 4.91, 8.85], "Ge17": [4.72, 11.15, 3.91], "Ge18": [4.97, 8.71, 7.75], "Ge19": [1.49, 6.27, 11.2], "Ge20": [6.52, 8.93, 5.05], "Ge21": [4.21, 7.78, 1.2], "Ge22": [-0.07, 11.8, -0.16], "Ge23": [9.91, 2.14, 8.42], "Ge24": [1.78, 11.07, 4.94], "Ge25": [0.57, 1.84, 8.25], "Ge26": [-0.16, 6.57, 2.27], "Ge27": [1.33, 9.04, 0.97], "Ge28": [6.85, 10.15, 9.62], "Ge29": [10.08, 4.5, 0.68], "Ge30": [7.22, 1.48, 10.13], "Ge31": [10.77, -0.15, 6.56], "Ge32": [2.85, 2.35, 4.96], "Ge33": [10.52, 0.23, 1.87], "Ge34": [8.05, 2.21, 1.78], "Ge35": [7.4, 8.48, 0.58], "O36": [3.23, 10.33, 4.32], "O37": [3.37, 3.57, 9.93], "O38": [3.03, 5.42, 2.92], "O39": [0.95, 1.52, 0.26], "O40": [9.11, 6.57, 8.31], "O41": [0.83, 5.72, 1.1], "O42": [0.9, 7.92, 10.92], "O43": [11.26, 3.22, 0.68], "O44": [4.82, 0.31, 2.57], "O45": [10.51, 10.1, 7.22], "O46": [8.13, 7.38, 10.91], "O47": [8.25, 8.95, 4.89], "O48": [11.92, 1.11, 2.44], "O49": [7.26, 4.5, 8.68], "O50": [7.61, 4.64, 5.91], "O51": [4.96, 4.43, 6.87], "O52": [0.27, 5.69, 3.72], "O53": [1.84, 3.76, 5.03], "O54": [7.19, -0.01, 9.24], "O55": [3.48, 6.52, 0.2], "O56": [4.59, 0.12, 8.04], "O57": [5.86, 2.55, 9.88], "O58": [3.05, 9.11, 1.33], "O59": [0.45, 8.76, 8.11], "O60": [2.81, 5.73, 8.04], "O61": [5.49, 0.42, 5.3], "O62": [8.57, 6.21, 3.86], "O63": [5.26, 9.51, 9.26], "O64": [1.95, 0.91, 4.52], "O65": [11.51, 1.82, 9.05], "O66": [6.77, 2.4, 2.94], "O67": [8.04, 8.41, 2.18], "O68": [6.19, 7.2, 5.11], "O69": [1.93, 1.17, 9.05], "O70": [0.47, 10.14, 4.3], "O71": [5.85, 9.59, 6.51], "O72": [3.6, 6.4, 5.4], "O73": [4.69, 7.49, 2.85], "O74": [10.52, 8.55, 9.69], "O75": [5.76, 5.04, 3.75], "O76": [10.76, 0.04, 0.12], "O77": [9.85, 3.79, 7.83], "O78": [0.74, 10.65, 0.89], "O79": [4.7, 2.92, 1.1], "O80": [6.48, 2.19, 7.13], "O81": [3.96, 0.72, 10.73], "O82": [5.35, 7.01, 7.78], "O83": [0.32, 8.25, 2.21], "O84": [8.77, 2.19, 9.74], "O85": [7.5, 10.12, -0.07], "O86": [5.73, 8.04, 0.39], "O87": [-0.04, 0.96, 6.87], "O88": [5.91, 9.89, 3.72], "O89": [9.18, 1.11, 2.51], "O90": [10.6, 8.24, 3.83], "O91": [9.54, 0.94, 7.18], "O92": [7.43, 1.29, 0.43], "O93": [7.95, 9.15, 8.67], "O94": [2.52, 10.31, 9.31], "O95": [3.27, 8.54, 7.31], "O96": [9.59, 4.95, 10.46], "O97": [1.19, 3.42, 7.83], "O98": [1.78, 10.89, 6.68], "O99": [1.07, 5.17, 9.96], "O100": [1.54, 3.29, 2.34], "O101": [10.51, 5.95, 1.6], "O102": [3.54, 2.09, 6.54], "O103": [10.4, 10.38, 2.26], "O104": [-0.26, 11.12, 9.6], "O105": [10.32, 11.2, 4.77], "O106": [8.61, 3.82, 1.36], "O107": [4.12, 2.75, 3.84], "Al108": [3.3, 0.14, 9.24]}}, "gap_in_hse06_ev": 5.19, "gap_in_r2scan_ev": 3.9, "levels": [{"charges": "0/−1", "above_valence_edge_in_hse06_ev": 1.56, "below_conduction_edge_in_hse06_ev": 3.63, "above_valence_edge_in_r2scan_ev": 0.85, "notes_on_hse06": ["Here the spin changes on the atoms beside the Al, and hardly on the Al itself."]}], "vertical_levels": [{"from_charge": "0", "to_charge": "−1", "above_valence_edge_in_hse06_ev": 3.13, "below_conduction_edge_in_hse06_ev": 2.07}, {"from_charge": "−1", "to_charge": "0", "above_valence_edge_in_hse06_ev": 0.51, "below_conduction_edge_in_hse06_ev": 4.69}], "states_in_hse06": [{"charge": "0", "unpaired_electrons": 1, "carriers": "on or beside the defect", "lowest_of_the_charges_tried_at_fermi_levels": "below 1.56 eV", "formation_energy_in_r2scan_ev": -1.25, "bonds_of_the_added_Al": "O at 1.70, O at 1.71, O at 1.74, O at 1.81 Å", "atoms_with_most_spin": [{"atom": "O69", "spin": 0.62, "from_the_added_atom_angstrom": 1.8, "bonds": "Ge at 1.77, Al at 1.81 Å"}, {"atom": "O94", "spin": 0.32, "from_the_added_atom_angstrom": 1.7, "bonds": "Al at 1.74, Ge at 1.75 Å"}], "other_minima": [{"uncorrected_energy_over_this_in_hse06_ev": 0.15, "unpaired_electrons": 1}], "unpaired_electrons_tried_in_either_method": [1], "starts": {"HSE06": 3, "r²SCAN": 9}, "largest_force_ev_per_angstrom": 0.021, "relaxed_positions_of_atoms_that_moved_over_0.15_angstrom": {"O45": [10.35, 10.15, 7.25], "O59": [0.34, 8.86, 8.05], "O69": [1.95, 0.91, 9.01], "O94": [2.34, 10.45, 9.26], "O97": [1.32, 3.21, 7.91], "Al108": [3.54, 0.08, 9.28]}}, {"charge": "−1", "unpaired_electrons": 0, "lowest_of_the_charges_tried_at_fermi_levels": "above 1.56 eV", "formation_energy_in_r2scan_ev": -0.4, "correction_included_in_hse06_ev": 0.35, "bonds_of_the_added_Al": "O at 1.72, O at 1.73, O at 1.74, O at 1.77 Å", "unpaired_electrons_tried_in_either_method": [0], "starts": {"HSE06": 1, "r²SCAN": 7}, "largest_force_ev_per_angstrom": 0.012}]}